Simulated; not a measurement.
{"formula": "C3H12B5NO10", "space_group": "P-1", "property": "effective masses", "method": {"name": "r²SCAN+rVV10 without spin–orbit coupling or phonons, as the bare bands' conductivity masses, averaged over each edge's carriers at 300 K", "program": "The DFT code and BoltzTraP2 26.3.1"}, "notes": ["A carrier's mass is the harmonic mean over directions.", "The distance to the next band is the least at one k-point, among the states within 0.1 eV of the edge.", "A density-of-states mass gives the effective density of states at 300 K, and can lie under the conductivity mass where a band isn't parabolic.", "Coordinates of k are in the reciprocal axes of the conventional cell.", "The remaining notes are on the crystal's structure and ground state.", "In a crystal of molecules, the gap in r²SCAN+rVV10 was typically 35 to 45% narrower than by G₀W₀ in our tests."], "caution": "Some of these results are doubtful; see the notes after them.", "structure": {"cell": {"a": 7.82, "b": 8.81, "c": 8.565, "alpha": 68.83, "beta": 88.58, "gamma": 75.36}, "sites": [["C", "2i", 0.1534, 0.1307, 0.303], ["C", "2i", 0.2313, 0.0234, 0.4771], ["C", "2i", 0.334, 0.0129, 0.3291], ["H", "2i", 0.032, 0.3826, 0.2732], ["H", "2i", 0.0446, 0.1055, 0.2493], ["H", "2i", 0.1342, 0.5815, 0.4947], ["H", "2i", 0.1541, 0.3611, 0.1172], ["H", "2i", 0.1755, 0.9201, 0.5461], ["H", "2i", 0.2501, 0.3298, 0.3031], ["H", "2i", 0.2473, 0.7414, 0.032], ["H", "2i", 0.2751, 0.0861, 0.5503], ["H", "2i", 0.3466, 0.9022, 0.2984], ["H", "2i", 0.4125, 0.3944, 0.5065], ["H", "2i", 0.4449, 0.876, 0.0445], ["H", "2i", 0.4449, 0.0693, 0.3041], ["B", "2i", 0.0285, 0.2742, 0.6961], ["B", "2i", 0.2519, 0.0698, 0.8999], ["B", "2i", 0.2701, 0.3667, 0.7904], ["B", "2i", 0.2787, 0.5739, 0.9257], ["B", "2i", 0.4603, 0.5679, 0.6994], ["O", "2i", 0.1124, 0.6953, 0.4108], ["O", "2i", 0.0884, 0.1142, 0.8161], ["O", "2i", 0.1157, 0.3957, 0.6788], ["O", "2i", 0.2085, 0.6403, 0.0403], ["O", "2i", 0.2138, 0.4493, 0.9108], ["O", "2i", 0.3212, 0.9054, 0.9982], ["O", "2i", 0.3459, 0.1859, 0.8807], ["O", "2i", 0.4014, 0.4402, 0.6849], ["O", "2i", 0.4065, 0.6316, 0.8233], ["O", "2i", 0.4269, 0.3595, 0.4087], ["N", "2i", 0.1455, 0.3112, 0.2462]], "relaxed_in": "r²SCAN+rVV10", "starting_structure": "a measured one from the Crystallography Open Database"}, "values": {"electron_mass_mₑ": 0.95, "electron_masses_by_direction_mₑ": {"at 13° from [1−11]": 0.77, "at 4° from [11−1]": 0.98, "at 8° from [011]": 1.2}, "electron_density_of_states_mass_mₑ": 0.94, "effective_density_of_conduction_states_at_300_K_per_cm3": 2.3e+19, "conduction_bottom_at": "Γ", "distance_to_the_next_conduction_band_eV": 1.06, "hole_mass_mₑ": 11, "hole_masses_by_direction_mₑ": {"at 9° from c": 6.7, "at 18° from the normal to the bc plane": 13, "at 22° from [110]": 28}, "hole_density_of_states_mass_mₑ": 9.6, "effective_density_of_valence_states_at_300_K_per_cm3": 7.5e+20, "valence_top_at": "zone-boundary point k = (0, 0.5, 0)", "distance_to_the_next_valence_band_eV": 0.01}, "ground_state": {"method": "r²SCAN+rVV10", "program": "dft", "energy_above_hull_meV_per_atom": 64, "magnetic_order": "none"}, "notes_on_the_results": {"notes": ["HSE06 puts the valence top near k = (0.12, −0.27, 0.05), so the holes' masses may differ from these.", "The remaining notes are on the crystal's structure and ground state.", "Its volume ends 5% smaller than in the measured structure from which it began. The calculation leaves out thermal and zero-point expansion."], "on_the_method": {"known_error": "We have no test on crystals of molecules or on bands as narrow as its holes', whose masses depend strongly on the functional, and whose real carriers often hop as small polarons."}}, "run_times": {"this_property": ["r²SCAN+rVV10 single point with band energies, 6 runs (62 atoms, 18 k-points): from 7 s (bands at 1 k-point) to 58 s (bands at 320 k-points) on 16 vCPUs, summing to 3.2 min.", "BoltzTraP2, band interpolation and Boltzmann transport (62 atoms, 8 bands, 541 irreducible k-points): 6 s on 4 vCPUs (AMD EPYC).", "Together these used 51 vCPU-minutes."]}}